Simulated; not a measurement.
{"material": "amorphous Al₃₇Si₃₃B₃₀ oxynitride with 24% N", "nominal_atomic_percent": {"Al": 14.88, "B": 12.06, "N": 14.35, "O": 45.44, "Si": 13.27}, "how_its_cells_were_made": "The learned potential PET-MAD-S 1.6 cooled 6 melts of about 99 atoms (starting temperature 3900 to 4300 K) at 110 to 120 K/ps, with its pressure corrected to DFT's, to 45% of their starting temperature, and then to 300 K in a few ps. VASP, in r²SCAN+rVV10 without spin, then relaxed each glass's atoms and volume at 0 K. Springs kept the hot anions from pairing. So fast a quench leaves more disorder than a real glass has, and the composition may really crystallise or unmix.", "cell": "Number 1 of 6. One cell's values scatter about the glass's.", "atoms_in_the_cell": {"Al": 14, "B": 12, "N": 14, "O": 44, "Si": 13}, "structure": {"method": "A learned potential's quench, last relaxed in r²SCAN+rVV10 by our DFT code.", "cubic_cell_side_angstrom": 10.45, "positions_angstrom": {"Al": [[8.19, 4.38, 0.47], [10.07, 2.11, 9.7], [9.57, 8.63, 6.25], [6.57, 8.99, 1.33], [9.59, 6.86, 0.79], [9.56, 5.25, 3.45], [5.86, 2.09, 3.48], [8.97, 1.14, 6.92], [2.5, 3.27, 3.29], [4.43, 6.45, 5.85], [6.48, 10.29, 8.67], [3.8, 9.01, 8.32], [10.23, 6.49, 7.45], [5.47, 9.37, 4.23]], "B": [[1.45, 2.91, 0.87], [2.45, 5.21, 8.34], [4.11, 3.97, 4.75], [6.02, 4.45, 6.48], [2.02, 3.93, 6.12], [5.45, 7.21, 8.35], [7.27, 6.7, 9.94], [2.73, 9.09, 3.54], [6.21, 4.77, 8.95], [3.84, 0.62, 7.41], [10.23, 3.63, 7.26], [6.52, 0.86, 5.92]], "N": [[2.64, 10.21, 2.6], [1.22, 1.98, 3.68], [2.74, 4.2, 7.41], [10.4, 8.0, 8.52], [6.43, 1.18, 10.05], [2.08, 3.94, 1.61], [2.7, 4.02, 4.9], [0.89, 6.45, 0.29], [7.88, 10.35, 1.44], [5.63, 4.04, 7.8], [5.05, 4.71, 5.46], [4.48, 0.32, 8.7], [0.66, 3.42, 6.14], [6.32, 6.24, 8.93]], "O": [[4.02, 2.8, 9.41], [6.87, 2.43, 2.1], [1.58, 6.26, 8.1], [10.4, 10.32, 2.44], [7.94, 9.39, 9.01], [8.71, 9.0, 4.79], [3.92, 1.9, 6.88], [8.74, 2.6, 0.37], [7.2, 0.92, 7.18], [9.12, 8.02, 2.37], [1.24, 1.59, 1.05], [3.27, 9.96, 6.87], [8.55, 7.17, 6.78], [0.38, 7.38, 5.92], [9.65, 10.02, 7.28], [5.98, 10.09, 5.69], [0.61, 6.06, 3.73], [2.83, 6.65, 5.28], [4.33, 6.96, 7.57], [2.61, 8.38, 9.42], [9.05, 5.31, 1.76], [7.32, 4.93, 6.3], [1.56, 8.5, 3.91], [9.49, 3.66, 3.98], [0.82, 3.46, 10.15], [7.06, 7.55, 0.52], [6.51, 1.92, 5.09], [9.47, 1.45, 5.32], [4.39, 3.12, 3.59], [4.89, 9.29, 1.14], [6.68, 8.49, 3.16], [4.05, 1.34, 0.96], [5.22, 0.42, 3.16], [3.95, 8.65, 3.94], [9.68, 2.48, 7.96], [10.12, 0.4, 9.62], [5.56, 8.57, 8.59], [8.51, 6.03, 10.0], [8.22, 6.44, 4.25], [6.08, 7.23, 5.55], [9.77, 8.69, 0.27], [9.87, 4.82, 7.73], [6.68, 4.16, 10.08], [2.92, 5.16, 9.66]], "Si": [[4.1, 3.24, 7.85], [4.16, 0.05, 1.91], [10.44, 2.58, 4.73], [1.33, 7.44, 9.33], [1.42, 7.07, 4.68], [7.46, 6.44, 5.81], [9.55, 9.42, 9.02], [1.76, 5.02, 0.33], [4.77, 1.47, 9.94], [1.26, 0.78, 2.52], [9.33, 9.56, 1.57], [8.16, 8.03, 3.69], [7.45, 1.5, 0.9]]}}, "density": {"method": "The volume that VASP's r²SCAN+rVV10 gave after the learned potential's quench.", "known_error": "It was 4% from the measured density (root mean square) in 45 oxide glasses and dense films.", "g_per_cm3": 2.58}, "thermal_conductivity": {"method": "Calculated by the harmonic theory of Allen and Feldman, in r²SCAN+rVV10 without spin, by our plane-wave PAW DFT code. That relaxed the cell's atoms again at its volume, to 0.003 eV/Å, and found its force constants by perturbation theory, at 500 eV and Γ. They were interpolated to 4×4×4 wavevectors, with the long-ranged forces of the Born charges. A mode's diffusivity sums its couplings to the others by the heat flux, and we gave that sum's delta function a Gaussian's standard deviation of 1.8 meV, which is four spacings of the lower half of the modes. The modes have Bose–Einstein statistics, and the structure is frozen at every temperature. Anharmonicity, the long free paths of sound waves, any electrons' heat and a film's interfaces are left out.", "known_error": "It usually reads low, and it failed its check on films. For about 55 bulk oxide glasses at room temperature, it gave a median 0.8 of the measured value, and 0.65 to 1.1 for eight in ten. About a quarter of those were measured as diffusivities, which we multiplied by our own heat capacities. For 19 oxide and nitride films the median was 0.8 too, but that range was 0.5 to 1.6, and it predicted the changes between one laboratory's films no better than assuming none. In–Zn and In–Ga–Zn oxides read 0.45 to 0.75, and no oxide of Hf or Zr could be checked. Other temperatures are nearly unchecked, and the cold values can be much lower still, as Si₃N₄'s was at 100 K.", "at_300_k_w_per_m_k": 0.996, "along_x_y_and_z_at_300_k_w_per_m_k": [0.974, 1.03, 0.978], "by_temperature_w_per_m_k": {"100 K": 0.429, "150 K": 0.639, "200 K": 0.794, "250 K": 0.909, "300 K": 0.996, "400 K": 1.11, "500 K": 1.19, "600 K": 1.23}}, "dielectric_response": {"method": "Perturbation theory in r²SCAN+rVV10 by our DFT code, on a shifted 2×2×2 mesh, with the ions' part from the harmonic modes at Γ. One soft mode can dominate that part in a cell.", "known_error": "These weren't themselves checked against measurements. In 356 oxide cells both constants were a median 2% above those of a method in VASP, whose static constant erred by about 25% against measured oxides. That one was 1.6 to 1.8 times too high for five of nine films with much La or Zr, and only 0.4 to 0.6 of the four highest measured constants, those of Nb₂O₅, SrTa₂O₆, LaLuO₃ and a bismuth borate.", "electronic_dielectric_constant": 2.74, "static_dielectric_constant": 6.06, "mean_born_charges_e": {"Al": 2.81, "B": 2.05, "N": -2.03, "O": -1.75, "Si": 3.19}}, "run_times": ["r²SCAN+rVV10 relaxation, perturbation theory with a field and Allen–Feldman sums in our DFT code (97 atoms): 341 s on 16 vCPUs (AMD EPYC)."]}